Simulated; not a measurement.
{"formula": "Zr3RhPd2Zn3", "space_group": "P-62m", "property": "optical response and colour of a metal", "method": {"name": "r²SCAN", "program": "dft", "known_error": "In our tests on 21 metals, its reflectance near 633 nm missed the measured one by 4 percentage points in the median, but by 19 to 28 in copper, TiN and AuAl₂, and in an earlier test by 38 in VN."}, "notes": ["The spectrum is that of independent particles, without local fields or spin–orbit coupling. The free electrons' damping isn't calculated, but taken as 0.1 eV. The transitions between bands are smeared by 0.1 eV, and their lifetimes, which would smooth peaks and dips, are left out.", "A reflectance is a flat surface's at normal incidence, and the colour is that of its mirror reflection in daylight. They and ε are means over polarisations. The film is free-standing and has that mean ε, and the sunlight is AM1.5G. The sphere is far smaller than the wavelength, and a value for a range is a mean over photon energy.", "The lowest plasmon is taken as the first energy at which ε₁ rises through zero with an ε₂ under 2, or under 5 if that zero is sharp. The strongest peak of energy loss can lie far higher. Over 8 eV ε₁ often grazes zero, so the plasmon can be many eV wide, and another zero could have counted. Its energy hasn't been tested against measurement."], "values": {"unscreened_plasma_energy_of_free_electrons_eV": 3.05, "least_unscreened_plasma_energy_over_polarisations_eV": 2.87, "polarisation_of_plasmon_and_onset": "along c", "lowest_plasmon_eV": 13.92, "interband_onset_eV": null, "reflectance_percent": {"450 nm": 54, "550 nm": 53, "633 nm": 51, "650 nm": 51}, "permittivity_at_633_nm": {"ε1": 5.5, "ε2": 21}, "interband_ε2": {"0.5 eV": 116, "0.75 eV": 42, "1 eV": 36, "1.25 eV": 21, "1.5 eV": 13, "2 eV": 21, "3 eV": 17, "5 eV": 8.2}, "colour_CIELAB": {"L*": 78, "a*": -1, "b*": -1, "C*": 2}, "sunlight_absorbed_by_an_opaque_piece_percent": 43, "daylight_through_a_10_nm_film_percent": 21, "width_of_hyperbolic_range_eV": 0.0, "absorption_of_a_small_sphere_in_water_um2_per_um3": {"400 to 700 nm": 13, "700 to 1350 nm": 6.6}, "mean_interband_ε2_from_800_to_2500_nm": 39}, "structure": {"cell": {"a": 7.301, "c": 3.31}, "sites": [["Zr", "3f", 0.3811, 0, 0], ["Rh", "1a", 0, 0, 0], ["Pd", "2d", "1/3", "2/3", 0.5], ["Zn", "3g", 0.7209, 0, 0.5]], "relaxed_in": "r²SCAN", "starting_structure": "a calculated one from the Open Quantum Materials Database"}, "ground_state": {"method": "r²SCAN", "program": "dft", "energy_above_hull_meV_per_atom": 40, "magnetic_order": "none"}, "notes_on_the_results": {"notes": ["The free electrons' plasma energy is 3.05 eV (2.9 across c and 3.4 along c). The plasmon is given for light polarised along c, where the crystal conducts best. That polarisation's ε₁ first rises through zero at 1.47 eV, but with an ε₂ of 15 that is too damped to count as a plasmon. The lowest zero that is sharp, or has little loss, is the plasmon at 13.92 eV.", "Up to 8 eV, the mean ε₂ of the transitions between bands has a local peak of 22 at 2.2 eV. For light polarised along c, the ε₂ of the transitions between bands is already over 1 at 0.3 eV, the lowest energy that is looked at, so no onset is given. A clear window, in which it stays under 1 just above the plasmon, is looked for only where the plasmon lies under 5 eV.", "Between 0.5 and 5 eV, a small sphere of it in water absorbs with its most prominent peak at 1.45 eV, where its cross-section for each volume is 11 μm² per μm³ and ε is −1.9 + 13i for the polarisation that absorbs most. By 5 eV that cross-section has risen further, to 58. The sphere's plasmon needs ε₁ near −3.5 and a small ε₂.", "From 2.28 eV to 2.77 eV, ε₁ is negative for one polarisation and positive for another, and that is the widest of several such stretches. But to count as hyperbolic it has to be larger in size than ε₂ in both, and no such range is 0.05 eV wide. Within that stretch it comes nearest at 2.64 eV, where ε is −2.4 + 17i across c and 4.2 + 23i along c."]}, "run_times": {"this_property": ["r²SCAN single point with independent-particle optics (9 atoms, 468 k-points, 141 bands, k·p interpolation between the k-points): 1.8 min on 4 vCPUs (AMD EPYC)."]}}